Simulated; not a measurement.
{"formula": "Ni2As2O7", "space_group": "P1", "property": "effective masses", "method": {"name": "r²SCAN+U without spin–orbit coupling or phonons, as the bare bands' conductivity masses, averaged over each edge's carriers at 300 K", "program": "The DFT code and BoltzTraP2 26.3.1"}, "notes": ["A carrier's mass is the harmonic mean over directions.", "The distance to the next band is the least at one k-point, among the states within 0.1 eV of the edge.", "The moments are held in their order, which a real crystal may have lost at 300 K. Another order, even of nearly the same energy, can halve or double a heavy mass.", "Values are capped at 50 mₑ. A heavier mass is only rough, and the interpolation's noise can make it far too light.", "These masses can depend strongly on the U, and with the same U two codes differed by a quarter in one of our tests. Real carriers in such a crystal may hop as small polarons, which are left out.", "The remaining notes are on the crystal's structure and ground state.", "In our tests on oxides of divalent Mn or Ni, the gap in r²SCAN with a U was mostly too narrow, by up to 1.8 eV.", "r²SCAN+U can choose the wrong magnetic order, or give one to a crystal that really has none."], "caution": "Some of these results are doubtful; see the notes after them.", "values": {"electron_mass_mₑ": 0.4, "electron_masses_by_direction_mₑ": {"at 17° from [1−10]": 0.37, "at 18° from the normal to the ab plane": 0.4, "at 18° from [110]": 0.42}, "electron_density_of_states_mass_mₑ": 0.39, "effective_density_of_conduction_states_at_300_K_per_cm3": 6.1e+18, "distance_to_the_next_conduction_band_of_its_spin_eV": 0.57, "hole_mass_mₑ": 35, "hole_masses_by_direction_mₑ": {"at 5° from a": 17, "along b": "over 50", "at 3° from the normal to the ab plane": "over 50"}, "hole_density_of_states_mass_mₑ": 13, "effective_density_of_valence_states_at_300_K_per_cm3": 1.2e+21, "distance_to_the_next_valence_band_of_its_spin_eV": 0.01}, "structure": {"cell": {"a": 5.294, "b": 7.582, "c": 10.19, "alpha": 72.62, "beta": 75.91, "gamma": 84.98}, "sites": [["Ni", "1a", 0, 0, 0], ["Ni", "1a", 0.1284, 0.6005, 0.2111], ["Ni", "1a", 0.279, 0.7129, 0.6582], ["Ni", "1a", 0.4384, 0.3354, 0.8722], ["Ni", "1a", 0.6323, 0.3612, 0.3342], ["Ni", "1a", 0.7847, 0.9499, 0.5443], ["As", "1a", 0.1902, 0.1659, 0.2259], ["As", "1a", 0.2452, 0.1407, 0.6584], ["As", "1a", 0.548, 0.7819, 0.9005], ["As", "1a", 0.5685, 0.7994, 0.3106], ["As", "1a", 0.8567, 0.5075, 0.5628], ["As", "1a", 0.8785, 0.4155, 0.9872], ["O", "1a", 0.0022, 0.6994, 0.5557], ["O", "1a", 0.0336, 0.3303, 0.6489], ["O", "1a", 0.0837, 0.9769, 0.6336], ["O", "1a", 0.1285, 0.513, 0.8534], ["O", "1a", 0.1627, 0.2074, 0.0559], ["O", "1a", 0.2702, 0.7853, 0.0219], ["O", "1a", 0.2879, 0.122, 0.821], ["O", "1a", 0.3479, 0.3384, 0.2384], ["O", "1a", 0.3862, 0.975, 0.2235], ["O", "1a", 0.4152, 0.6116, 0.3169], ["O", "1a", 0.5206, 0.8333, 0.7307], ["O", "1a", 0.5251, 0.188, 0.5349], ["O", "1a", 0.5418, 0.8256, 0.471], ["O", "1a", 0.5541, 0.4804, 0.6655], ["O", "1a", 0.6, 0.5413, 0.9341], ["O", "1a", 0.7487, 0.2241, 0.9739], ["O", "1a", 0.8064, 0.8709, 0.9142], ["O", "1a", 0.8681, 0.4713, 0.1384], ["O", "1a", 0.8698, 0.8316, 0.2074], ["O", "1a", 0.8774, 0.4878, 0.4006], ["O", "1a", 0.9045, 0.121, 0.342]], "relaxed_in": "r²SCAN+U (U = 2.4 eV on Ni)", "starting_structure": "a measured one from the Crystallography Open Database"}, "ground_state": {"method": "r²SCAN+U", "program": "dft", "energy_above_hull_meV_per_atom": 25, "magnetic_order": "antiferromagnetic"}, "notes_on_the_results": {"notes": ["Holes: 17.2 mₑ at 5° from a, 55 along b and 100 at 3° from the normal to the ab plane, with a harmonic mean of 34.9. Their density-of-states mass, with all bands and valleys, is 13.5 mₑ. At the edge's own wavevector, the next band of its spin lies 0.04 eV lower. Among the states within 0.1 eV of the edge, that vertical distance falls to about 0.01 eV.", "The magnetic cell is twice as large as the crystal's primitive cell. That folds the bands, so the next band can be the same one, brought from another wavevector.", "A check of the slopes at some points suggests that the interpolation makes the holes about 8% too heavy."], "on_the_method": {"known_error": "We have no test on magnets or on bands as narrow as its holes', whose masses depend strongly on the functional and the U, and whose real carriers often hop as small polarons."}}, "run_times": {"this_property": ["r²SCAN+U single point with band energies, 9 runs (66 atoms, 60 k-points, spin-polarised): from 4.4 min (bands at 7 k-points) to 11 min (bands at 160 k-points) on 16 vCPUs, summing to 74 min.", "BoltzTraP2, band interpolation and Boltzmann transport (66 atoms, 28 bands, 380 irreducible k-points): 41 s on 4 vCPUs (AMD EPYC).", "Together these used 20 vCPU-hours."]}}